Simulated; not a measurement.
{"formula": "Ca2HfVO6", "space_group": "P2_1/c", "property": "lattice thermal conductivity", "of": {"temperature_K": 600}, "method": {"name": "the phonons' Boltzmann equation with three-phonon, four-phonon and isotope scattering but none by spins, and wave-like tunnelling between branches, on forces from r²SCAN+U", "program": "The DFT code, phono3py 4.13 and FourPhonon 1.3, with our own scripts for the force constants", "known_error": "Our test against measurement left out runs that failed such a check."}, "notes": ["The crystal is taken as perfectly ordered, and any mixing of its elements on one kind of site, as in a solid solution, would usually lower the conductivity, and greatly if their masses differ widely.", "The forces are those of the ferromagnetic state that was calculated, at 0 K. Heat that the spins carry is left out, and so is their scattering of phonons. That scattering would lower the lattice's part, above all where the spins are disordered. In our test at 300 K, MnF₂, MnO and MnTe, and NiO and Fe₂O₃ with a U, came out at 0.7 to 1.4 times their measured conductivities, but Cr₂O₃ at 3.4 times.", "Wavevectors q are in the reciprocal axes of the conventional cell.", "The values leave out spin–orbit coupling.", "The remaining notes are on the crystal's structure and ground state.", "r²SCAN+U can choose the wrong magnetic order, or give one to a crystal that really has none.", "A U can give moments to a compound with one d electron that really has none, as it does the metal SrVO₃, and VO₂, whose ions really pair."], "caution": "Some of these results are doubtful; see the notes after them.", "structure": {"cell": {"a": 5.431, "b": 5.534, "c": 9.508, "beta": 124.76}, "sites": [["Ca", "4e", 0.259, 0.0457, 0.7494], ["Hf", "2a", 0, 0, 0], ["V", "2d", 0.5, 0, 0.5], ["O", "4e", 0.1696, 0.0268, 0.2559], ["O", "4e", 0.2568, 0.6996, 0.0469], ["O", "4e", 0.354, 0.2185, 0.0441]], "relaxed_in": "r²SCAN+U (U = 1 eV on V)", "starting_structure": "a calculated one from the Alexandria database"}, "values": {"conductivity_W_per_m_K": null}, "ground_state": {"method": "r²SCAN+U", "program": "dft", "energy_above_hull_meV_per_atom": 26, "magnetic_order": "ferromagnetic"}, "notes_on_the_results": {"notes": ["Those differ slightly, which adds to the error of any difference between the runs, and can by itself fail a check.", "The conductivity isn't settled, since the fitted force constants miss the cubic forces by 35.0%, where the limit is 25%. That is a failure of the fit, which in a magnet or a metal can come of the electrons changing their state as the atoms move.", "The solution itself came to 2.33 W/(m K), as a mean over directions. That and the figures below may be far off, and count as no values. The force constants were fitted to the forces in 70 randomly displaced supercells, with Born charges found by perturbation theory with PBEsol+U, on the crystal as relaxed in that, with a U of 2.4 eV on V.", "By direction, the solution came to 2.30 W/(m K) along a, 2.31 along b and 2.36 along c.", "The heat capacity is 3.31 MJ/(m³ K). In displacements as large as classical thermal motion's, the cubic forces are 23% of the harmonic ones. The strongest bonds set that figure, which says little of a loosely held atom. Over all the modes, most of which carry little heat, the phonons' widths are on average 6.5% of their frequencies. Four-phonon collisions make 9% of the scattering of those that carry the heat.", "Half of the heat is carried by phonons below 76 cm⁻¹, and nine tenths below 264, in a spectrum that reaches 803. Half is carried by free paths of over 9.0 nm, in modes that hold 0.50% of the heat capacity. Half is carried by phonons that are faster than 3.2 km/s, and half by those that live longer than 2.1 ps. These medians follow whichever modes still carry the heat, so more scattering can raise them.", "By frequency, in steps of 50 cm⁻¹ from zero, the shares of the heat are 23, 44, 11, 6, 4, 3, 2 and 2%, with 5% above 400. By branch, counted from the lowest at each wavevector, the first 6 carry 18, 23, 25, 4, 4 and 3%, and the other 54 together 24%.", "These are the 8 modes with the largest shares of the heat on this mesh of 315 wavevectors, each with its number of equivalent wavevectors, its frequency, speed and lifetime, and their joint share: branch 3 at q = (1/9, 0, −1/5), ×2, 54 cm⁻¹, 6.6 km/s, 8.0 ps, 4.5%; branch 3 at q = (1/9, 0, 0), ×2, 56 cm⁻¹, 6.3 km/s, 7.3 ps, 4.0%; branch 3 at q = (0, 1/7, 1/5), ×4, 84 cm⁻¹, 6.2 km/s, 3.9 ps, 3.8%; branch 3 at q = (0, 0, 1/5), ×2, 59 cm⁻¹, 6.7 km/s, 5.0 ps, 3.0%; branch 2 at q = (0, 0, 1/5), ×2, 36 cm⁻¹, 4.0 km/s, 12 ps, 2.7%; branch 2 at q = (0, 1/7, 0), ×2, 35 cm⁻¹, 3.9 km/s, 11 ps, 2.6%; branch 1 at q = (0, 0, 1/5), ×2, 34 cm⁻¹, 3.7 km/s, 14 ps, 2.6%; branch 3 at q = (0, 1/7, 0), ×2, 61 cm⁻¹, 6.7 km/s, 3.6 ps, 2.6%. The modes nearest Γ also stand for the longer waves that the mesh misses, so their shares, and those of the lowest frequencies, depend on the mesh.", "It would be 7% higher without four-phonon scattering, the same with one isotope of each element, and the same by relaxation times, which treat every collision as resisting the flow. Tunnelling between modes gives 39% of it, or 0.90 W/(m K), which is left out of the shares of the heat above. Our own correction for the longest sound waves, which phono3py's mesh samples poorly, gives 11% of the conductivity. In grains of 100 nm, whose walls scatter every phonon, it is 2.12 W/(m K), or 91% as much. That includes 0.90 W/(m K) of tunnelling, which was calculated again with the walls' scattering added to the modes' widths. Of the heat in those grains, tunnelling aside, half is carried below 83 cm⁻¹ and nine tenths below 291, and the lowest three branches carry 60%. With tunnelling, the conductivity within such a grain is 2.09 W/(m K) along a, 2.14 along b and 2.11 along c. Tunnelling isn't calculated again for the mean values without four-phonon scattering and with one isotope of each element, but is held at 0.90 W/(m K).", "By the fitted force constants, the lowest optical mode at Γ is 87 cm⁻¹, moving the atoms mostly along a, with 74% of its kinetic energy on Hf and 12% on O; and the lowest mode of the waves that double the cell, at q = (0, 0, 1/2), is 71 cm⁻¹, moving the atoms mostly along a, with 63% of its kinetic energy on Hf, 14% on Ca, 13% on O and 10% on V. A mode can be low because its atoms are heavy, so these shares needn't show which atom is held most loosely.", "At 600 K its phonons are strongly damped. Heat then also shifts their frequencies, which is left out, and can change the value by a third or more.", "A separate calculation of its harmonic spectrum, by frozen waves, found no imaginary mode at its own wavevectors."]}, "run_times": {"this_property": ["Drawing of randomly displaced supercells: 2 s on 4 vCPUs (Intel Xeon).", "r²SCAN+U single point, 72 runs (spin-polarised): from 32 s (60 atoms, 12 k-points) to 9.2 min (80 atoms, 12 k-points) on 16 vCPUs, summing to 2.9 h.", "r²SCAN+U single point, with its SCF unconverged (100 atoms, 12 k-points, spin-polarised): 26 min on 16 vCPUs (AMD EPYC).", "r²SCAN+U single point (100 atoms, 12 k-points, spin-polarised): 3.0 h on 32 vCPUs (Intel Xeon).", "r²SCAN+U single point (60 atoms, 12 k-points, spin-polarised): 22 min on 16 vCPUs (AMD EPYC).", "PBEsol+U single point, 4 runs (20 atoms, spin-polarised): from 7 s (24 k-points, light settings) to 23 s (36 k-points) on 4 vCPUs (AMD EPYC), summing to 52 s.", "PBEsol+U single point, 2 runs (20 atoms, spin-polarised): 13 s (168 k-points) and 18 s (192 k-points) on 16 vCPUs (AMD EPYC).", "PBEsol+U search for the lowest filling of the orbitals, 2 runs (20 atoms, 12 k-points, spin-polarised, light settings): 11 to 84 s each on 4 vCPUs.", "PBEsol+U relaxation (20 atoms, 72 k-points, spin-polarised, 7 steps): 22 s on 16 vCPUs (AMD EPYC).", "PBEsol+U single point with band energies, 3 runs (20 atoms, 168 k-points, spin-polarised): from 12 s (bands at 10 k-points) to 44 s (bands at 181 k-points) on 16 vCPUs, summing to 74 s.", "PBEsol+U DFPT permittivity and Born charges with their ground state (20 atoms, 96 k-points, further k-points of its own for the field's response, spin-polarised): 2.6 min on 16 vCPUs (AMD EPYC).", "phono3py and FourPhonon, phonon Boltzmann transport with three-phonon scattering and randomly sampled four-phonon processes, after a fit of force constants to given forces (20 atoms, 315 three-phonon q-points): 5.5 min on 16 vCPUs (AMD EPYC).", "Together these used 158 vCPU-hours."]}}